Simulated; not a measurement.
{"formula": "La6Ir3In", "space_group": "P2_1/m", "property": "Bader charges", "method": {"name": "r²SCAN, with Bader's analysis of the density", "program": "our DFT code", "known_error": "In our tests on over 100 crystals, our DFT code's and VASP's mean charges of an element differed by 0.01 e in the median, and by about 0.3 e at most, in perchlorates, where our DFT code's match a calculation with all the electrons."}, "notes": ["Sites are numbered by element in the order of the structure's list, and are given only where an element's atoms differ by 0.05 e or more.", "A Bader charge is not an oxidation state: in a salt it's usually smaller, and in an alloy it also counts how the atoms share the space.", "Our own script averages the atoms' charges, and gives any maximum of the density on a bond between two like atoms of a non-metal or metalloid to those atoms.", "Electrons between the atoms, as in an electride, count as an atom's unless the density has a maximum there.", "The values leave out spin–orbit coupling."], "structure": {"cell": {"a": 12.146, "b": 4.246, "c": 12.6, "beta": 107.75}, "sites": [["La", "2e", 0.0296, 0.25, 0.3927], ["La", "2e", 0.1068, 0.25, 0.947], ["La", "2e", 0.3525, 0.25, 0.5326], ["La", "2e", 0.5782, 0.25, 0.9166], ["La", "2e", 0.7133, 0.25, 0.2348], ["La", "2e", 0.7947, 0.25, 0.7426], ["Ir", "2e", 0.0424, 0.25, 0.1635], ["Ir", "2e", 0.3413, 0.25, 0.9178], ["Ir", "2e", 0.8195, 0.25, 0.5059], ["In", "2e", 0.4485, 0.25, 0.3022]], "relaxed_in": "r²SCAN", "starting_structure": "a calculated one from the Alexandria database"}, "values": {"mean_charges_e": {"La": 1.27, "Ir": -2.03, "In": -1.51}, "charges_of_unlike_sites_e": {"La1": 1.22, "La2": 1.32, "La3": 1.28, "La4": 1.26, "La5": 1.25, "La6": 1.28, "Ir1": -2.01, "Ir2": -1.97, "Ir3": -2.1}, "mean_basin_volumes_Å3": {"La": 26.5, "Ir": 35.5, "In": 43.9}}, "ground_state": {"method": "r²SCAN", "program": "our DFT code", "energy_above_hull_meV_per_atom": 15, "magnetic_order": "none"}, "run_times": {"this_property": ["Our DFT code, r²SCAN single point with Bader charges (20 atoms, 144 k-points): 52 s on 16 vCPUs (Intel Xeon)."]}}